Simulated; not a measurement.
{"formula": "MoPt", "space_group": "Pmma", "property": "lattice thermal conductivity", "of": {"temperature_K": 300}, "method": {"name": "the phonons' Boltzmann equation with three-phonon, four-phonon and isotope scattering but none by electrons, and wave-like tunnelling between branches, on forces from r²SCAN", "program": "The DFT code, phono3py 4.13 and FourPhonon 1.3, with our own scripts for the force constants", "known_error": "In our test on six metals, against the lattice's part in published calculations that have the electrons' scattering, three came within 15% and three were about 2 to 4 times too high, and four carbides and nitrides that we checked for their high values were 4 to 9 times too high."}, "notes": ["The conductivity is a mean over directions, for the perfect lattice as it is at 0 K, whether or not that survives to this temperature.", "The force constants were fitted to the forces in 128 randomly displaced supercells, without the long-range forces of Born charges, which need a gap.", "In r²SCAN the crystal has no gap, or one of under 0.1 eV. Heat that electrons carry, which is most of a good metal's, is left out, and so is their scattering of phonons. In our test, InAs, InSb and black phosphorus, whose calculated gaps are under 0.1 eV, came within 13% of their measured conductivities. Cu, TiC and θ-TaN came within 15% of the lattice's part in published calculations that have that scattering, but W was 4 times as high. Al was about 2 to 3.5 times as high as published even without it.", "The strongest bonds set the cubic forces' share, which says little of a loosely held atom.", "The carriers' medians are weighted by the heat that each mode carries, and that of the free path needn't be the product of the other two. These medians follow whichever modes still carry the heat, so more scattering can raise them.", "The carriers' speed along a direction is only its part that way, and the figures that name no direction are of the mean.", "Branches are counted from the lowest at each wavevector.", "The phonons' mesh has 3,887 wavevectors, and a listed mode's share of the heat is that of all its equivalent wavevectors together. The modes nearest Γ also stand for the longer waves that the mesh misses, so their shares, and those of the lowest frequencies, depend on the mesh.", "The grains' walls are taken to scatter every phonon.", "The heat capacity and the diffusivity too are the vibrations' alone.", "The supercells' electrons are smeared by 0.2 eV, which weakens any anomaly that comes from the Fermi surface.", "Wavevectors q are in the reciprocal axes of the conventional cell.", "The values leave out spin–orbit coupling."], "values": {"conductivity_W_per_m_K": 16, "conductivity_by_axis_W_per_m_K": {"a": 11, "b": 28, "c": 8.5}, "isotopically_pure_conductivity_W_per_m_K": 18, "conductivity_in_100_nm_grains_W_per_m_K": 11, "lattice_thermal_diffusivity_mm2_per_s": 6.1, "isochoric_heat_capacity_MJ_per_m3_K": 2.59, "heat_carriers": {"median_free_path_nm": 27, "median_speed_km_per_s": 2.2, "median_lifetime_ps": 14, "percent_of_heat_capacity_that_carries_half_the_heat": 6.7}, "heat_carriers_along_the_best_direction": {"median_speed_km_per_s": 1.8, "median_lifetime_ps": 13, "percent_of_heat_capacity_that_carries_half_the_heat": 5.8}, "heat_carriers_along_the_worst_direction": {"median_speed_km_per_s": 1.7, "median_lifetime_ps": 16, "percent_of_heat_capacity_that_carries_half_the_heat": 1.1}, "frequency_below_which_heat_is_carried_cm-1": {"50%": 113, "90%": 181}, "percent_of_heat_by_frequency_cm-1": {"0 to 40": 12, "40 to 60": 9, "60 to 80": 12, "80 to 100": 10, "100 to 120": 9, "120 to 140": 11, "140 to 160": 14, "160 to 180": 13, "180 to 200": 6, "over 200": 4}, "percent_of_heat_by_branch": {"1": 15, "2": 15, "3": 24, "4": 8, "5": 10, "6": 9, "7 to 12": 20}, "modes_that_carry_the_most_heat": [{"branch": 3, "at": "q = (1/13, 1/23, 1/13)", "equivalent_wavevectors": 8, "frequency_cm-1": 49, "speed_km_per_s": 5.0, "lifetime_ps": 34, "percent_of_heat": 1.1}, {"branch": 3, "at": "q = (1/13, 0, 1/13)", "equivalent_wavevectors": 4, "frequency_cm-1": 42, "speed_km_per_s": 5.2, "lifetime_ps": 52, "percent_of_heat": 1.1}, {"branch": 3, "at": "q = (0, 0, 1/13)", "equivalent_wavevectors": 2, "frequency_cm-1": 28, "speed_km_per_s": 5.4, "lifetime_ps": 86, "percent_of_heat": 1.0}, {"branch": 3, "at": "q = (1/13, 1/23, 0)", "equivalent_wavevectors": 4, "frequency_cm-1": 42, "speed_km_per_s": 5.2, "lifetime_ps": 42, "percent_of_heat": 0.9}, {"branch": 3, "at": "q = (0, 1/23, 1/13)", "equivalent_wavevectors": 4, "frequency_cm-1": 39, "speed_km_per_s": 5.2, "lifetime_ps": 43, "percent_of_heat": 0.9}, {"branch": 3, "at": "q = (1/13, 0, 0)", "equivalent_wavevectors": 2, "frequency_cm-1": 34, "speed_km_per_s": 5.8, "lifetime_ps": 53, "percent_of_heat": 0.8}, {"branch": 3, "at": "q = (0, 1/23, 0)", "equivalent_wavevectors": 2, "frequency_cm-1": 30, "speed_km_per_s": 5.5, "lifetime_ps": 61, "percent_of_heat": 0.8}, {"branch": 3, "at": "q = (1/13, 2/23, 1/13)", "equivalent_wavevectors": 8, "frequency_cm-1": 68, "speed_km_per_s": 5.0, "lifetime_ps": 21, "percent_of_heat": 0.6}], "heat_capacity_weighted_anharmonic_linewidth_percent_of_frequency": 0.48, "cubic_forces_at_classical_thermal_displacements_percent_of_harmonic": 14, "four_phonon_percent_of_heat_carrying_phonons_scattering": 10, "tunnelling_percent_of_conductivity": 0}, "structure": {"cell": {"a": 4.476, "b": 2.729, "c": 4.952}, "sites": [["Mo", "2e", 0.25, 0, 0.1623], ["Pt", "2f", 0.25, 0.5, 0.6632]], "relaxed_in": "r²SCAN", "starting_structure": "a calculated one from the Materials Project"}, "ground_state": {"method": "r²SCAN", "program": "dft", "energy_above_hull_meV_per_atom": 0, "magnetic_order": "none"}, "notes_on_the_results": {"notes": ["The conductivity would be 14% higher without four-phonon scattering, and 6% lower in the relaxation-time approximation.", "Our own correction for the longest sound waves, which phono3py's mesh samples poorly, gives 5% of the conductivity.", "A separate calculation of its harmonic spectrum, by frozen waves, found no imaginary mode at its own wavevectors."]}, "run_times": {"this_property": ["Drawing of randomly displaced supercells: 1 s on 4 vCPUs (AMD EPYC).", "r²SCAN single point, 116 runs: from 10 s (16 atoms, 81 k-points) to 2.2 min (32 atoms, 128 k-points) on 16 vCPUs, summing to 62 min.", "r²SCAN single point, 16 runs (16 atoms): from 29 s (75 k-points) to 37 s (80 k-points) on 4 vCPUs (AMD EPYC), summing to 8.7 min.", "phono3py and FourPhonon, phonon Boltzmann transport with three-phonon scattering and randomly sampled four-phonon processes, after a fit of force constants to given forces (4 atoms, 3,887 three-phonon q-points): 5.6 min on 16 vCPUs (Intel Xeon).", "Together these used 19 vCPU-hours."]}}